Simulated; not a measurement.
{"formula": "Nb4AuZnC2", "space_group": "P-6m2", "property": "plasma frequency and Fermi velocity", "method": {"name": "r²SCAN", "program": "The DFT code and BoltzTraP2 26.3.1", "known_error": "In our tests on 28 metals, its plasma frequencies missed the measured ones by 13% in the median and were mostly too high, most of all in the magnets Fe and FeSn, at 1.7 and 2.6 times the measured."}, "notes": ["BoltzTraP2 interpolated the bands from 144 irreducible k-points. The sums over the Fermi surface are at 300 K, without spin–orbit coupling. The plasma frequency is Drude's, unscreened. All electrons are taken to have one mean free path λ, which isn't calculated. Correlations that make electrons heavier are left out."], "values": {"plasma_frequency_eV": 3.75, "rms_fermi_velocity_1e5_m_per_s": 3.9, "resistivity_times_mean_free_path_1e-16_ohm_m2": 14.7, "lowest_plasma_frequency_eV": 3.33, "highest_plasma_frequency_eV": 3.94, "resistivity_times_mean_free_path_along_best_axis_1e-16_ohm_m2": 13.2, "resistivity_times_mean_free_path_along_worst_axis_1e-16_ohm_m2": 19.0}, "structure": {"cell": {"a": 3.151, "c": 13.733}, "sites": [["Nb", "2g", 0, 0, 0.3395], ["Nb", "2h", "1/3", "2/3", 0.1654], ["Au", "1a", 0, 0, 0], ["Zn", "1d", "1/3", "2/3", 0.5], ["C", "2i", "2/3", "1/3", 0.253]], "relaxed_in": "r²SCAN", "starting_structure": "a calculated one from the Open Quantum Materials Database"}, "ground_state": {"method": "r²SCAN", "program": "dft", "energy_above_hull_meV_per_atom": 52, "magnetic_order": "none"}, "notes_on_the_results": {"notes": ["The plasma frequency is 3.94 eV in the ab plane and 3.33 along c, with a root mean square of 3.75. On their own k-mesh, these sums have 0.52 states per eV and atom at the Fermi level.", "The resistivity times λ is 13.2 × 10⁻¹⁶ Ω m² in the ab plane and 19.0 along c, with a harmonic mean of 14.7."]}, "run_times": {"this_property": ["r²SCAN single point with band energies, 2 runs (8 atoms, 441 k-points): 17 s (bands at 81 k-points) and 22 s (bands at 144 k-points) on 4 vCPUs (AMD EPYC).", "r²SCAN single point with band energies (8 atoms, 441 k-points, bands at 320 k-points): 12 s on 16 vCPUs (AMD EPYC).", "BoltzTraP2, band interpolation and Boltzmann transport, 2 runs (8 atoms, 6 bands): 4 s (81 irreducible k-points) and 5 s (144 irreducible k-points) on 4 vCPUs (AMD EPYC).", "Together these used 6.4 vCPU-minutes."]}}